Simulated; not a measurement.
{"material": "Pm-3m Sr₃SnO(110) on P6₃/m Ti₃Se₄(10-10)", "family": "joints between two conductors", "design": {"substrate": "Ti3Se4", "film": "Sr3SnO", "fit": 1}, "method": "One abrupt interface between two stoichiometric slabs in vacuum, at 0 K, with the film strained to the substrate. Indices are on the axes of each space group's standard setting. Each crystal was relaxed beforehand in r²SCAN+rVV10 in VASP. The learned potential PET-MAD ranked its faces and endings, and with D3 chose the arrangement, and but for magnetic metals and some other magnets set the film's thinning and inner displacements and each slab's far face, which DFT holds as they are. r²SCAN+rVV10 in our DFT code (PAW, 480 eV, dipole correction) relaxed up to 6 Å on each side of the interface, and the same atoms of each slab alone, for up to three pairs of endings. The values are those of the pair with the highest work of separation less the cost of its two cuts, which is the potential's less what the bare slabs gain in DFT.", "check_against_measurements": {"summary": "The works were compared with published values for 30 pairs. The 6 pairs of solid elements, whose values rest on estimated surface energies, were 0.27 J/m² off (root mean square), but the 24 of a metal on a carbide, nitride or boride, mostly measured as liquid drops and then raised by 28% (the median by which the solid metals' calculated surface energies exceed their liquids' measured surface tensions), were 1.3 J/m² too high on average, and their differences hardly beat predicting none (1.15 against 1.26 J/m²). The work functions of 41 faces, nearly all of elements, were 0.31 eV off, and 0.11 eV too low on average. Works between other compounds, and the distance, are unchecked. About a fifth of the library was added after this comparison: most of its magnets, ordered alloys and semimetals, every crystal of over 24 atoms, and those with Pr, Nd or a noble gas.", "properties": {"work of separation": {"bar": "missed, with an error in a change of 1.18 J/m², against a bar of 0.45 and 1.44 for predicting no change", "least_change_taken_as_resolved": "1.45 J/m²"}, "contact potential": {"bar": "missed, with an error in a change of 0.41 eV, against a bar of 0.30 and 0.82 for predicting no change", "least_change_taken_as_resolved": "0.45 eV"}}}, "warnings": ["Nothing tests how far the two crystals would react in time, or whether this interface could be grown. Other faces, endings or oxygen contents can give very different values."], "caution": "Some of these results are doubtful; see the notes after them.", "substrate": {"formula": "Ti3Se4", "space_group": "P6_3/m", "lattice_lengths_A": [9.857, 9.857, 3.568], "face": "(10-10)", "cells_in_the_ending": 1, "outer_planes_before_relaxing": "Se₂, TiSe at 0.4 Å, Ti₂ at 1.7 Å, TiSe₂ at 3.0 Å", "on_the_relaxed_bare_face": "each element's outermost atom lies at a depth of 0.0 Å for Se and 0.6 Å for Ti", "bare_work_function_eV": 4.64}, "film": {"formula": "Sr3SnO", "space_group": "Pm-3m", "lattice_lengths_A": [5.131, 5.131, 5.131], "face": "(110)", "cells_in_the_ending": 1, "outer_planes_before_relaxing": "Sr, SrSnO at 1.8 Å (the cut goes through a plane of Sr₂, and leaves it partly filled, with Sr)", "on_the_relaxed_bare_face": "each element's outermost atom lies at a depth of 0.0 Å for Sr, 1.4 Å for O and 1.6 Å for Sn", "note": "The lattice lengths are the unstrained crystal's, and the bare levels the strained film's.", "bare_work_function_eV": 1.96}, "fit": "2 cells of Sr₃SnO(110) on 2 of Ti₃Se₄(10-10), with [1-10] along [0001], in 70.3 Å² and 96 atoms; the film is strained by −1.7% and −4.0% in the plane and +1.6% along its normal", "values": {"work_of_separation_J_per_m2": 1.11, "shortest_distance_across_A": 2.99, "contact_potential_eV": -2.69}, "standard_errors": {}, "definitions": {"work_of_separation_J_per_m2": "The energy to part the interface into two relaxed slabs, with the film still strained.", "shortest_distance_across_A": "The shortest distance between an atom of the substrate and one of the film.", "contact_potential_eV": "The film's work function less the substrate's, on the bare faces that join."}, "search": ["the learned potential PET-MAD, with D3's dispersion, relaxed 30 placings of 3 pairs of endings, and has a work of separation of 1.15 J/m² for this one", "Ti₃Se₄ ends, before relaxing and in one cell of its face, in Se₂, TiSe at 0.4 Å, Ti₂ at 1.7 Å, TiSe₂ at 3.0 Å", "Sr₃SnO ends, before relaxing and in one cell of its face, in Sr, SrSnO at 1.8 Å (the cut goes through a plane of Sr₂, and leaves it partly filled, with Sr)"], "other_endings": ["in the same DFT with Ti₃Se₄ ending in Ti, Se at 0.7 Å, Se at 1.5 Å, Ti at 2.2 Å, which ranks 0.07 J/m² behind: contact potential −1.68 eV and work of separation 1.05 J/m², with a bare work function of 3.64 eV for Ti₃Se₄ and Sn–Ti nearest across (its joined cell's furthest atom, of Sr, moved 0.86 Å)", "in the same DFT with Ti₃Se₄ ending in Se, Ti at 1.5 Å, Se₂ at 3.1 Å, which ranks 0.22 J/m² behind: contact potential −3.05 eV and work of separation 0.94 J/m², with a bare work function of 5.01 eV for Ti₃Se₄ and Sr–Se nearest across (its joined cell's furthest atom, of Se, moved 0.88 Å)"], "bonding": "shortest distance across 2.99 Å (Sr–Se, the film's atom first); contacts within 1.17 times their covalent radii and 0.7 Å of both atoms' shortest: Sr–Se 11.4 per nm² at 2.99–3.53 Å, Sr–Ti 1.4 per nm² at 4.00 Å", "structure": {"cell_A": [[7.136, 0.0, 0.0], [0.0, 9.857, 0.0], [0.0, 0.0, 44.8]], "symbols": "Ti Se Se Ti Se Se Se Ti Ti Ti Ti Se Se Se Ti Se Se Ti Se Se Se Ti Ti Ti Ti Se Se Se Ti Se Se Ti Se Se Se Ti Ti Ti Ti Se Se Se Ti Se Se Ti Se Se Se Ti Ti Ti Ti Se Se Se Sr Sr Sn O Sr Sr Sr Sn O Sr Sr Sr Sn O Sr Sr Sr Sn O Sr Sr Sr Sn O Sr Sr Sr Sn O Sr Sr Sr Sn O Sr Sr Sr Sn O Sr", "substrate_atoms": 56, "positions_from_the_learned_potential_A": [[2.68, 5.46, 6.74], [2.67, 3.11, 7.0], [0.9, 6.73, 7.85], [0.89, 4.18, 8.55], [0.89, 1.99, 10.03], [2.68, 4.96, 10.32], [2.68, 8.65, 10.46], [0.89, 6.85, 10.55], [2.68, 1.15, 11.62], [0.89, 3.81, 11.82], [2.68, 7.98, 12.94], [0.89, 6.17, 13.0], [0.89, 9.86, 13.15], [2.68, 2.96, 13.42], [2.68, 0.76, 14.88], [2.68, 8.15, 15.58], [0.89, 1.71, 16.41], [0.89, 9.1, 17.11], [0.89, 6.94, 18.62], [2.68, 0.07, 18.82], [2.69, 3.83, 18.72], [0.9, 1.99, 18.97], [2.68, 6.08, 20.2], [0.9, 8.8, 20.35], [2.69, 3.15, 21.07], [0.94, 1.37, 21.46], [0.94, 4.88, 21.72], [2.65, 7.96, 21.94], [6.25, 5.46, 6.74], [6.24, 3.11, 7.0], [4.46, 6.73, 7.85], [4.46, 4.18, 8.55], [4.46, 1.99, 10.03], [6.24, 4.96, 10.32], [6.24, 8.65, 10.46], [4.46, 6.85, 10.55], [6.24, 1.15, 11.62], [4.46, 3.81, 11.82], [6.24, 7.98, 12.94], [4.46, 6.17, 13.0], [4.46, 9.86, 13.15], [6.24, 2.96, 13.42], [6.24, 0.76, 14.88], [6.24, 8.15, 15.58], [4.46, 1.71, 16.41], [4.46, 9.1, 17.11], [4.47, 6.94, 18.63], [6.24, 0.07, 18.84], [6.24, 3.82, 18.74], [4.46, 1.98, 19.02], [6.26, 6.07, 20.21], [4.43, 8.82, 20.34], [6.28, 3.14, 21.1], [4.45, 1.38, 21.58], [4.46, 4.86, 21.84], [6.21, 7.96, 21.94], [2.9, 0.66, 38.06], [0.44, 8.05, 36.87], [4.14, 8.05, 36.45], [0.87, 0.66, 36.66], [5.94, 0.65, 34.9], [2.29, 0.66, 34.63], [4.24, 8.05, 32.9], [0.59, 8.05, 32.89], [4.2, 0.65, 32.9], [2.41, 0.65, 31.07], [5.98, 0.65, 31.07], [0.68, 8.05, 29.22], [4.17, 8.05, 29.28], [0.62, 0.66, 29.28], [5.85, 0.64, 27.39], [2.46, 0.69, 27.15], [3.82, 8.03, 24.9], [0.59, 8.06, 25.89], [4.38, 0.61, 25.43], [6.44, 0.5, 23.9], [2.9, 5.58, 38.06], [0.44, 3.12, 36.87], [4.14, 3.12, 36.45], [0.87, 5.59, 36.66], [5.94, 5.58, 34.9], [2.29, 5.58, 34.63], [4.24, 3.12, 32.9], [0.59, 3.12, 32.89], [4.2, 5.58, 32.9], [2.41, 5.58, 31.07], [5.98, 5.58, 31.07], [0.64, 3.11, 29.18], [4.16, 3.11, 29.23], [0.62, 5.57, 29.28], [5.83, 5.6, 27.46], [2.43, 5.54, 27.18], [4.0, 3.14, 24.86], [0.54, 3.1, 25.66], [4.35, 5.62, 25.52], [6.44, 5.73, 24.08]], "relaxed_positions_A": [[2.68, 5.46, 6.74], [2.67, 3.11, 7.0], [0.9, 6.73, 7.85], [0.89, 4.18, 8.55], [0.89, 1.99, 10.03], [2.68, 4.96, 10.32], [2.68, 8.65, 10.46], [0.89, 6.85, 10.55], [2.68, 1.15, 11.62], [0.89, 3.81, 11.82], [2.68, 7.98, 12.94], [0.89, 6.17, 13.0], [0.89, 9.86, 13.15], [2.68, 2.96, 13.42], [2.68, 0.76, 14.88], [2.68, 8.15, 15.58], [0.89, 1.71, 16.41], [0.89, 9.1, 17.11], [0.89, 6.93, 18.64], [2.68, 0.06, 18.81], [2.69, 3.82, 18.79], [0.9, 1.94, 18.99], [2.68, 6.1, 20.23], [0.91, 8.84, 20.34], [2.67, 3.19, 21.15], [0.94, 1.37, 21.47], [0.93, 4.93, 21.73], [2.66, 7.96, 21.96], [6.25, 5.46, 6.74], [6.24, 3.11, 7.0], [4.46, 6.73, 7.85], [4.46, 4.18, 8.55], [4.46, 1.99, 10.03], [6.24, 4.96, 10.32], [6.24, 8.65, 10.46], [4.46, 6.85, 10.55], [6.24, 1.15, 11.62], [4.46, 3.81, 11.82], [6.24, 7.98, 12.94], [4.46, 6.17, 13.0], [4.46, 9.86, 13.15], [6.24, 2.96, 13.42], [6.24, 0.76, 14.88], [6.24, 8.15, 15.58], [4.46, 1.71, 16.41], [4.46, 9.1, 17.11], [4.47, 6.94, 18.65], [6.24, 0.06, 18.83], [6.24, 3.81, 18.82], [4.46, 1.93, 19.04], [6.25, 6.09, 20.23], [4.43, 8.86, 20.35], [6.29, 3.18, 21.18], [4.45, 1.39, 21.59], [4.45, 4.88, 21.89], [6.22, 7.96, 21.97], [2.91, 0.66, 38.06], [0.45, 8.06, 36.87], [4.15, 8.05, 36.45], [0.89, 0.66, 36.66], [5.95, 0.66, 34.9], [2.3, 0.66, 34.63], [4.25, 8.05, 32.9], [0.6, 8.05, 32.89], [4.21, 0.66, 32.9], [2.43, 0.66, 31.06], [5.99, 0.66, 31.06], [0.67, 8.06, 29.26], [4.18, 8.06, 29.32], [0.64, 0.67, 29.28], [5.86, 0.64, 27.41], [2.45, 0.69, 27.2], [3.82, 8.04, 24.92], [0.57, 8.08, 25.96], [4.37, 0.63, 25.48], [6.44, 0.5, 23.91], [2.91, 5.59, 38.06], [0.45, 3.13, 36.87], [4.15, 3.13, 36.45], [0.89, 5.59, 36.66], [5.95, 5.59, 34.9], [2.3, 5.59, 34.63], [4.25, 3.12, 32.9], [0.6, 3.13, 32.89], [4.21, 5.59, 32.9], [2.43, 5.59, 31.06], [5.99, 5.59, 31.06], [0.65, 3.12, 29.2], [4.17, 3.12, 29.28], [0.63, 5.58, 29.29], [5.85, 5.61, 27.48], [2.44, 5.56, 27.22], [4.0, 3.13, 24.92], [0.51, 3.09, 25.69], [4.35, 5.62, 25.58], [6.45, 5.73, 24.11]], "largest_force_eV_per_A": 0.029}, "notes_on_the_results": {"warnings": ["Sr₃SnO has few states at its Fermi level, which its faces, strain or doping can therefore move, and it's calculated without spin–orbit coupling."]}, "run_times": ["structure search with the learned potential PET-MAD and D3 (96 atoms): 156 s on 16 vCPUs (AMD EPYC).", "r²SCAN+rVV10 relaxation of a slab in our DFT code, 6 runs (56 to 96 atoms): 44 to 271 s each on 16 vCPUs (AMD EPYC, Intel Xeon).", "r²SCAN+rVV10 single point of a slab in our DFT code (96 atoms): 889 s on 60 vCPUs (AMD EPYC).", "r²SCAN+rVV10 single point of a slab in our DFT code, 3 runs (56 atoms): 114 to 167 s each on 16 vCPUs (AMD EPYC, Intel Xeon).", "r²SCAN+rVV10 relaxation of a slab in our DFT code (40 atoms): 69 s on 16 vCPUs (AMD EPYC).", "r²SCAN+rVV10 single point of a slab in our DFT code (40 atoms): 406 s on 16 vCPUs (AMD EPYC).", "r²SCAN+rVV10 single point of a slab in our DFT code, 2 runs (96 atoms): 283 to 465 s each on 60 vCPUs (AMD EPYC)."]}